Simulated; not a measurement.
{"material": "amorphous SiO₂/largely crystalline HfO₂ with an oxide layer of 75% B and 25% Ga", "family": "dipole layers between amorphous silica and largely crystalline hafnia", "design": {"dopant": "B", "codopant": "Ga", "share": 25}, "added_cations_1e14_per_cm2": {"B": 5.44, "Ga": 1.81}, "method": "Learned potentials made this structure. NEP89 quenched the two films, and PET-MAD relaxed them, and then, with every mass set to 25 u, melted the middle of the stack at 5000 K, held it at 3200 K for 4.5 ps, cooled it to 1400 K in 9 ps and then to 100 K, and relaxed it. r²SCAN at 500 eV (PAW, Γ point, dipole correction) then relaxed it for up to 12 steps, towards 0.12 eV/Å. Atoms tagged 0 stayed where the potentials put them, and those tagged 2 moved as one body. The undoped stacks' and crystalline oxides' values were calculated beforehand in the DFT code, with the same PAW files. A threshold shift is the vacuum step of a blank, which is the same stack with a layer of HfO₂, less this stack's.", "check_against_measurements": "This method missed its check: for six elements, differences between mean shifts were 0.32 V off, where 0.25 was allowed and predicting no change gives 0.44. That supports a large change's direction, and not its size. The other quantities are unchecked. No measured shift was compared for B. No measured shift was compared for Ga.", "limits": "There is no silicon channel, gate metal or fixed charge, and the layer was put at the interface by hand. The potentials have no explicit long-range electrostatics. PET-MAD's energies favour large dipoles more than r²SCAN's do, so it probably exaggerates differences between layers. The slab's free faces can set its gap. The melt's height is fixed by an assumed volume for each oxide, which the added thickness mostly repeats.", "note": "This is one small glass. Its step scatters from glass to glass by 0.6 to 1.2 V, depending on the layer, so only the mean of many is a prediction. A state's shares are as the DFT code divides it among the atoms, and another division would give other shares.", "zero_of_the_shifts": "The blank only adds HfO₂ to HfO₂, which should shift nothing, yet its vacuum step lies 0.26 ± 0.05 V from that of the stack with no layer, for an unknown cause. So the zero of these shifts is unsure by about that much, and those from the blank were mostly more negative than the measured ones.", "threshold_shift_of_all_cells_V": {"mean": 0.026, "standard_error": 0.08, "cells": 128, "mean_from_the_stack_with_no_layer": 0.29}, "r2SCAN": {"vacuum_step_hafnia_less_silica_eV": -2.765, "slab_gap_eV": 3.087, "highest_filled_state_shares": {"Si": 0.05, "O": 0.95, "Hf": 0.0, "B": 0.0, "Ga": 0.0}, "lowest_empty_state_shares": {"Si": 0.0, "O": 0.4, "Hf": 0.6, "B": 0.0, "Ga": 0.0}, "threshold_shift_V": 0.673, "largest_force_left_eV_per_angstrom": 0.106, "dopants": {"B": {"effective_coordination_number": 2.8, "oxygen_bond_angstrom": 1.352, "share_of_its_oxygens_on_Si": 0.31, "share_of_its_oxygens_on_Hf": 0.5}, "Ga": {"effective_coordination_number": 4.13, "oxygen_bond_angstrom": 1.871, "share_of_its_oxygens_on_Si": 0.25, "share_of_its_oxygens_on_Hf": 0.5}}, "Si_O_Si_bridges": 45, "oxygens_on_one_Si": 7, "O_O_bonds": 0}, "structure_from_the_learned_potentials": {"cell_angstrom": [10.5, 10.5, 29.0], "elements": "Si O Si Si Si O O O O Si O O Si O O O O O Si O O Si O O Si Si O Si O Si O O O O Si O O Si O Si O O O Si Si O Si Si Si O Si O O O Si O O O O O O O O Si O O O O O Si O O O Hf Hf Hf Hf Hf Hf O Hf O Hf O O O O O Hf Hf O O O O Hf O O O Hf O O O O O Hf O O O O Hf Hf Hf Hf O O O O O O O O Hf O Hf O O O Hf O O O O Hf O O O O Hf O Hf O O Hf O O B O Ga B O O O O B O O B B Ga O B O O O", "tags": "11110110001110111110001100100110001001000111100100111100011001000011011112122121111121212221122221111212121121221211221111211221112211222222122211111111111111111111", "positions_angstrom": [[9.715, 8.795, 12.016], [0.791, 9.071, 12.051], [6.149, 9.371, 11.128], [2.444, 7.563, 9.64], [8.864, 7.868, 6.552], [10.104, 1.776, 11.914], [1.828, 6.659, 10.866], [5.533, 2.681, 6.89], [7.373, 4.471, 6.25], [2.384, 2.802, 9.105], [3.125, 10.474, 12.542], [9.183, 3.854, 10.483], [4.69, 4.891, 12.222], [10.433, 10.126, 8.78], [4.832, 10.034, 10.474], [8.85, 1.275, 9.955], [9.192, 8.115, 10.638], [3.224, 1.656, 9.886], [7.997, 7.517, 9.655], [9.747, 3.645, 5.601], [7.304, 3.575, 8.694], [9.928, 2.061, 5.981], [5.114, 6.123, 13.244], [1.018, 4.202, 14.479], [4.35, 5.27, 9.01], [6.373, 3.944, 7.4], [2.599, 9.08, 10.214], [0.784, 9.171, 7.768], [3.167, 4.187, 8.89], [1.63, 4.7, 13.095], [0.657, 4.194, 11.975], [6.188, 0.344, 5.871], [8.029, 0.079, 7.716], [1.421, 7.861, 8.454], [10.468, 3.083, 11.073], [2.064, 2.247, 7.642], [4.922, 0.519, 8.223], [6.117, 2.241, 12.092], [10.311, 8.581, 6.631], [8.949, 4.845, 6.382], [3.718, 6.763, 9.089], [1.514, 6.317, 13.209], [7.275, 10.456, 11.078], [8.505, 4.532, 9.243], [4.668, 0.955, 9.762], [1.906, 10.106, 7.085], [2.13, 1.106, 6.508], [8.63, 0.948, 11.582], [5.07, 1.144, 6.723], [5.334, 5.141, 7.741], [4.55, 10.204, 13.296], [5.57, 9.115, 12.653], [5.605, 2.015, 10.572], [7.908, 5.925, 9.794], [7.746, 10.481, 6.11], [3.649, 1.097, 5.925], [9.071, 6.394, 5.877], [4.874, 5.129, 10.601], [7.676, 2.064, 12.336], [9.815, 1.931, 7.61], [0.899, 1.515, 5.51], [4.39, 10.17, 14.892], [9.45, 4.824, 7.939], [9.256, 0.728, 8.549], [8.181, 7.773, 8.037], [7.981, 8.925, 5.671], [5.7, 3.694, 12.604], [5.352, 1.219, 13.217], [8.751, 1.072, 5.393], [2.37, 9.273, 11.796], [6.599, 8.064, 10.279], [0.987, 2.892, 9.84], [3.836, 6.627, 17.865], [7.158, 9.071, 23.178], [5.662, 7.511, 17.414], [8.908, 6.487, 22.079], [5.405, 1.235, 22.076], [3.863, 5.198, 19.507], [5.406, 6.485, 22.08], [3.753, 1.064, 18.252], [7.176, 4.864, 19.487], [1.876, 8.866, 19.898], [8.921, 2.279, 18.252], [5.493, 6.326, 19.904], [1.904, 10.366, 23.547], [5.08, 2.408, 16.307], [0.161, 5.078, 21.599], [1.935, 5.816, 19.894], [0.157, 9.074, 23.178], [1.906, 6.485, 22.083], [0.153, 10.328, 21.594], [10.21, 5.719, 17.635], [0.778, 3.337, 18.454], [3.654, 10.323, 21.592], [0.157, 3.822, 23.18], [7.158, 2.348, 21.788], [1.904, 2.672, 23.604], [2.139, 9.914, 17.568], [9.006, 7.366, 17.939], [5.43, 3.802, 19.915], [8.953, 6.269, 19.837], [8.908, 7.923, 23.605], [2.115, 2.696, 16.25], [5.406, 10.364, 23.549], [7.138, 10.033, 19.532], [0.158, 7.604, 21.788], [7.178, 6.313, 17.88], [5.387, 7.054, 15.521], [8.904, 10.364, 23.553], [3.46, 9.962, 19.494], [8.908, 1.236, 22.078], [3.657, 9.071, 23.177], [0.161, 9.931, 19.515], [1.906, 7.925, 23.607], [5.618, 0.96, 19.965], [7.288, 0.727, 17.823], [7.158, 10.321, 21.593], [3.656, 7.598, 21.791], [7.083, 0.13, 15.533], [10.428, 0.796, 17.981], [5.258, 9.021, 18.888], [5.34, 2.37, 18.446], [0.156, 2.356, 21.785], [1.814, 1.583, 17.895], [2.091, 7.709, 16.653], [7.157, 7.598, 21.789], [8.903, 5.114, 23.55], [0.55, 4.142, 16.348], [8.788, 0.888, 19.957], [8.827, 8.839, 19.44], [5.406, 2.672, 23.602], [3.653, 5.071, 21.597], [0.116, 4.944, 19.498], [3.792, 3.739, 18.116], [7.154, 5.072, 21.594], [3.656, 2.349, 21.789], [5.404, 5.113, 23.552], [3.655, 3.82, 23.18], [8.908, 2.672, 23.606], [1.904, 1.237, 22.075], [2.288, 5.344, 16.64], [5.407, 7.923, 23.603], [7.157, 3.82, 23.178], [1.906, 5.115, 23.559], [9.058, 7.39, 15.729], [1.494, 8.737, 17.32], [8.957, 3.716, 19.701], [5.535, 1.075, 15.216], [7.266, 10.256, 16.782], [3.005, 7.942, 12.495], [9.08, 10.14, 12.534], [7.333, 8.936, 17.279], [7.115, 3.336, 18.099], [9.192, 7.568, 14.506], [9.352, 7.683, 13.25], [3.168, 4.407, 12.612], [2.111, 6.956, 12.186], [2.702, 6.552, 17.022], [3.666, 3.771, 16.226], [0.202, 8.573, 17.784], [5.004, 6.029, 14.631], [4.539, 4.866, 15.139], [1.806, 0.962, 19.924], [9.458, 3.022, 16.51]]}, "structure_after_r2SCAN": {"cell_angstrom": [10.5, 10.5, 29.0], "elements": "Si O Si Si Si O O O O Si O O Si O O O O O Si O O Si O O Si Si O Si O Si O O O O Si O O Si O Si O O O Si Si O Si Si Si O Si O O O Si O O O O O O O O Si O O O O O Si O O O Hf Hf Hf Hf Hf Hf O Hf O Hf O O O O O Hf Hf O O O O Hf O O O Hf O O O O O Hf O O O O Hf Hf Hf Hf O O O O O O O O Hf O Hf O O O Hf O O O O Hf O O O O Hf O Hf O O Hf O O B O Ga B O O O O B O O B B Ga O B O O O", "tags": "11110110001110111110001100100110001001000111100100111100011001000011011112122121111121212221122221111212121121221211221111211221112211222222122211111111111111111111", "positions_angstrom": [[9.768, 8.757, 11.994], [0.814, 9.141, 11.974], [6.161, 9.323, 11.094], [2.442, 7.548, 9.642], [8.864, 7.868, 6.552], [10.177, 1.703, 11.887], [1.857, 6.656, 10.908], [5.533, 2.681, 6.89], [7.373, 4.471, 6.25], [2.384, 2.802, 9.105], [3.163, 10.449, 12.569], [9.182, 3.798, 10.48], [4.833, 4.774, 12.114], [10.433, 10.126, 8.78], [4.858, 10.035, 10.469], [8.829, 1.217, 9.972], [9.208, 8.107, 10.623], [3.26, 1.682, 9.897], [8.021, 7.494, 9.638], [9.747, 3.645, 5.601], [7.304, 3.575, 8.694], [9.928, 2.061, 5.981], [5.255, 5.905, 13.248], [1.571, 3.81, 14.355], [4.35, 5.27, 9.01], [6.373, 3.944, 7.4], [2.671, 9.044, 10.232], [0.784, 9.171, 7.768], [3.167, 4.187, 8.89], [1.817, 4.543, 12.97], [0.607, 4.173, 12.034], [6.188, 0.344, 5.871], [8.029, 0.079, 7.716], [1.421, 7.861, 8.454], [10.473, 3.052, 11.083], [2.064, 2.247, 7.642], [4.922, 0.519, 8.223], [6.221, 2.095, 12.062], [10.311, 8.581, 6.631], [8.949, 4.845, 6.382], [3.718, 6.763, 9.089], [1.689, 6.142, 13.25], [7.287, 10.408, 11.168], [8.516, 4.511, 9.243], [4.688, 0.95, 9.753], [1.906, 10.106, 7.085], [2.13, 1.106, 6.508], [8.697, 0.877, 11.601], [5.07, 1.144, 6.723], [5.334, 5.141, 7.741], [4.598, 10.091, 13.254], [5.545, 8.961, 12.573], [5.698, 1.95, 10.537], [7.959, 5.908, 9.825], [7.746, 10.481, 6.11], [3.649, 1.097, 5.925], [9.071, 6.394, 5.877], [5.017, 5.124, 10.53], [7.777, 1.997, 12.382], [9.815, 1.931, 7.61], [0.899, 1.515, 5.51], [4.588, 9.957, 14.852], [9.45, 4.824, 7.939], [9.256, 0.728, 8.549], [8.181, 7.773, 8.037], [7.981, 8.925, 5.671], [5.777, 3.551, 12.521], [5.521, 1.028, 13.19], [8.751, 1.072, 5.393], [2.397, 9.261, 11.8], [6.616, 8.05, 10.214], [1.008, 2.913, 9.866], [4.669, 5.871, 17.748], [8.058, 8.31, 22.992], [6.503, 6.773, 17.372], [9.808, 5.726, 21.893], [6.305, 0.474, 21.891], [4.712, 4.442, 19.334], [6.305, 5.723, 21.894], [4.672, 0.294, 18.002], [8.072, 4.129, 19.293], [2.762, 8.116, 19.738], [9.825, 1.544, 18.091], [6.373, 5.594, 19.692], [2.804, 9.605, 23.362], [5.925, 1.896, 16.164], [1.06, 4.317, 21.414], [2.804, 5.073, 19.742], [1.057, 8.312, 22.993], [2.805, 5.724, 21.898], [1.053, 9.566, 21.409], [11.025, 4.982, 17.461], [1.6, 2.58, 18.304], [4.554, 9.562, 21.407], [1.057, 3.06, 22.995], [8.057, 1.587, 21.603], [2.804, 1.911, 23.418], [3.006, 9.17, 17.445], [9.866, 6.647, 17.75], [6.302, 3.092, 19.711], [9.839, 5.542, 19.676], [9.808, 7.161, 23.42], [2.91, 2.033, 16.025], [6.305, 9.602, 23.363], [8.037, 9.321, 19.331], [1.057, 6.843, 21.603], [8.066, 5.572, 17.699], [6.07, 6.573, 15.472], [9.804, 9.603, 23.367], [4.326, 9.231, 19.302], [9.807, 0.475, 21.892], [4.557, 8.31, 22.991], [1.074, 9.196, 19.306], [2.806, 7.164, 23.421], [6.52, 0.248, 19.78], [8.152, 0.012, 17.605], [8.058, 9.56, 21.407], [4.555, 6.836, 21.605], [7.453, -0.692, 15.416], [11.352, 0.077, 17.799], [6.131, 8.29, 18.784], [6.202, 1.663, 18.266], [1.056, 1.594, 21.6], [2.736, 0.886, 17.683], [2.989, 6.979, 16.489], [8.057, 6.837, 21.604], [9.803, 4.352, 23.364], [1.316, 3.43, 16.189], [9.682, 0.147, 19.771], [9.713, 8.117, 19.244], [6.306, 1.91, 23.417], [4.552, 4.31, 21.411], [0.986, 4.211, 19.32], [4.51, 2.921, 18.031], [8.054, 4.311, 21.409], [4.555, 1.587, 21.604], [6.304, 4.352, 23.367], [4.555, 3.059, 22.994], [9.808, 1.911, 23.42], [2.803, 0.476, 21.889], [3.073, 4.6, 16.598], [6.306, 7.162, 23.418], [8.056, 3.058, 22.992], [2.806, 4.354, 23.374], [9.857, 6.768, 15.558], [2.373, 7.997, 17.146], [9.834, 2.992, 19.544], [6.089, 0.479, 15.089], [7.93, 9.524, 16.615], [2.965, 7.945, 12.582], [9.11, 10.069, 12.576], [8.127, 8.224, 17.136], [8.004, 2.591, 17.954], [9.754, 7.162, 14.378], [9.585, 7.566, 13.188], [3.282, 4.307, 12.33], [2.174, 6.895, 12.234], [3.537, 5.813, 16.908], [4.448, 3.152, 16.085], [1.083, 7.823, 17.603], [5.522, 5.624, 14.586], [5.262, 4.395, 15.1], [2.734, 0.231, 19.733], [10.289, 2.239, 16.333]]}, "run_times": ["melt and quench of 2 cells with the learned potential PET-MAD, 64 runs (164 atoms): 2,203 to 5,410 s each on 4 vCPUs (AMD EPYC, Intel Xeon).", "r²SCAN relaxation, 128 runs (164 atoms): 99 to 746 s each on 16 vCPUs (AMD EPYC, Intel Xeon).", "HSE06 single point, 4 runs (164 atoms): 382 to 985 s each on 16 vCPUs (AMD EPYC, Intel Xeon)."]}